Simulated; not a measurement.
{"formula": "RbPbHgBr5", "space_group": "C2/c", "property": "relaxed structure and formation energy", "method": {"name": "r²SCAN+rVV10", "program": "dft"}, "notes": ["A learned potential took the relaxation's first steps, and DFT finished it. No distortion of lower symmetry was looked for, except any that an order of spins or orbitals brings, so the crystal may be unstable against one.", "The values with spin–orbit coupling rest on a further run, with no atom moved. All the others leave it out. In our tests on four compounds of Pb, formation energies lay 0.12 eV per atom below measured enthalpies on average without the coupling, and 0.03 below with it.", "The hull is built from a list of measured and predicted phases of these elements, in the same method. Most of those were relaxed by a learned potential and then loosely by DFT, which in a few left the potential's cell as it was.", "Without spin–orbit coupling, which lowers free atoms of Tl, Pb, Bi and Po, the cohesive energy is too high.", "A label such as Br1 counts that element's sites, in the structure's order.", "The formation energy is relative to bcc Rb, fcc Pb, solid Hg and solid Br₂.", "Our list of phases has no other structure of this formula, so none was compared.", "Without spin–orbit coupling, the gap in r²SCAN+rVV10 of a halide of Tl or Pb is typically about 10% too narrow.", "With spin–orbit coupling a gap in r²SCAN+rVV10 is usually too narrow, so it needn't be nearer the real one than the gap without."], "structure": {"cell": {"a": 9.56, "b": 12.912, "c": 10.5, "beta": 112.69}, "sites": [["Rb", "4e", 0, 0.3578, 0.25], ["Pb", "4a", 0, 0, 0], ["Hg", "4e", 0, 0.6843, 0.25], ["Br", "4e", 0, 0.0984, 0.25], ["Br", "8f", 0.1294, 0.2133, 0.6096], ["Br", "8f", 0.1781, 0.4333, 0.96]], "relaxed_in": "r²SCAN+rVV10", "before_relaxation": {"source": "a calculated one from the Alexandria database", "space_group": "C2/c", "cell": {"a": 9.889, "b": 13.298, "c": 10.902, "beta": 113.35}, "sites": [["Rb", "4e", 0, 0.3464, 0.25], ["Pb", "4a", 0, 0, 0], ["Hg", "4e", 0, 0.6836, 0.25], ["Br", "4e", 0, 0.089, 0.25], ["Br", "8f", 0.1207, 0.2107, 0.611], ["Br", "8f", 0.1781, 0.4402, 0.9438]]}}, "values": {"formation_energy_eV_per_atom": -1.064, "energy_above_hull_meV_per_atom": 61, "cohesive_energy_eV_per_atom": 2.57, "band_gap_eV": 2.34, "gap_is_direct": false, "least_direct_gap_eV": 2.4, "density_g_per_cm3": 4.96, "volume_Å3_per_atom": 37.37, "magnetic_order": "none", "formation_energy_with_spin_orbit_eV_per_atom": -1.028, "band_gap_with_spin_orbit_eV": 2.18, "least_direct_gap_with_spin_orbit_eV": 2.25, "dimensions_of_bonding": 3, "is_polar": false, "nearest_neighbours_Å": {"Hg–Br": 2.62, "Pb–Br": 2.92, "Rb–Br": 3.35}, "neighbours": {"Rb": "9 Br (5 at 3.35 to 3.48 and 4 at 3.96 to 4.14 Å)", "Pb": "6 Br (2 at 2.92 and 4 at 3.06 Å) [PbBr₆ octahedron, angles 79 to 101°]", "Hg": "4 Br (2 at 2.62 and 2 at 2.68 Å) [HgBr₄ tetrahedron, angles 96 to 119°]", "Br1": "2 Pb at 2.92 Å (128° apart) and 1 Rb at 3.35 Å", "Br2": "1 Hg at 2.62 Å, 1 Pb at 3.06 Å and 2 Rb at 3.40 and 3.96 Å", "Br3": "1 Hg at 2.68 Å, 1 Pb at 3.06 Å (Hg–Br–Pb 124°) and 2 Rb at 3.48 and 4.14 Å"}, "lowest_mixture_of_other_formulas": [{"formula": "RbPb2Br5", "space_group": "I4/mcm", "share_of_atoms": 0.5, "formation_energy_eV_per_atom": -1.324, "structure_is_from": "the Materials Project"}, {"formula": "RbHgBr3", "space_group": "Pnma", "share_of_atoms": 0.312, "formation_energy_eV_per_atom": -1.157, "structure_is_by_analogy": true}, {"formula": "HgBr2", "space_group": "Cmc2_1", "share_of_atoms": 0.188, "formation_energy_eV_per_atom": -0.542, "structure_is_from": "the Materials Project"}], "energy_above_that_mixture_meV_per_atom": 61}, "notes_on_the_results": {"notes": ["Through its 6 Br, Pb shares corners with 2 Pb (Pb–Br–Pb 128°) and 4 Hg. Through its 4 Br, Hg shares corners with 4 Pb. That count leaves out Rb.", "No moments survive from a start with parallel spins.", "The band gap is indirect, from the zone-boundary point k = (0, 1, 0) to Γ. The least direct gap lies at Γ. Here k is in the reciprocal axes of the conventional cell."], "on_the_method": {"known_error": "On compounds with a large volume per atom in our tests, it missed measured formation enthalpies by 0.06 eV per atom and volumes by 1.7% on average. Its competing phases and elements may have used any of our builds. Put on one zero, their energies agreed within 0.13 meV per atom in nine of ten, but about one magnetic run in fifty ended in another state."}}, "run_times": {"relaxation_and_ground_state": ["The learned potential PET-MAD, first guess at the structure, which DFT may not use (16 atoms): 15 s on 4 vCPUs (AMD EPYC).", "r²SCAN+rVV10 single point (16 atoms, 18 k-points, spin-polarised): 10 s on 16 vCPUs (Intel Xeon).", "r²SCAN+rVV10 single point (16 atoms, 12 k-points): 17 s on 4 vCPUs (Intel Xeon).", "r²SCAN+rVV10 relaxation, 2 runs (16 atoms): 12 s (84 k-points, 2 steps) and 28 s (18 k-points, 7 steps) on 16 vCPUs (Intel Xeon).", "r²SCAN+rVV10 single point with band energies, 3 runs (16 atoms, 18 k-points): from 14 s (bands at 29 k-points) to 22 s (bands at 59 k-points) on 16 vCPUs (Intel Xeon), summing to 51 s.", "r²SCAN+rVV10+SOC single point with band energies, 2 runs (16 atoms, 12 k-points): 9 s (bands at 11 k-points) and 12 s (with a search for the band edges over many further k-points) on 16 vCPUs (AMD EPYC).", "Together these used 35 vCPU-minutes."]}}